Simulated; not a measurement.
{"formula": "AgGaO2", "space_group": "R-3m", "property": "point defect", "of": {"defect": "interstitial Ag"}, "method": {"name": "HSE06 supercell at one k-point, with the atoms relaxed from where r²SCAN left them after a search in PBEsol, and corrected for its size", "program": "VASP 6.6.1, with our DFT code for the band gap and the permittivities, and pydefect 0.10.1 for the correction", "known_error": "This sort of defect wasn't checked systematically, but donors' levels deeper than 0.1 eV were 0.3 eV from measured ones on average, and anion vacancies' 0.5 eV; those tests had no relaxation in the hybrid."}, "notes": ["Charges from +3 to −1 were calculated, in a supercell of 72 atoms whose images lie 9.7 Å apart. There, at one mean-value k-point, away from Γ, VASP relaxed 15 defect structures with PBEsol, and then, with r²SCAN, the best at each charge that the defect held. A relaxation stops, often at its first step in the second functional, once it is predicted to gain under 4 meV more in the first or 8 meV in the second, and that gain is counted. One that runs out of steps may have up to 50 meV left. The size correction (after Kumagai and Oba) uses a static permittivity of 8.3 to 11.8 by axis.", "Where Ag has a partly filled d or f shell, its levels are less sure, since its starting structures and spins come from semilocal functionals, and a hybrid too can misplace such a shell.", "Only its likeliest places were calculated, so a lower one may have been missed. Only the nearest neighbours are listed, so longer bonds may be left out.", "A shallow level's depth isn't the hybrid's own, since the model takes its mass and permittivity from the study in r²SCAN.", "The remaining notes are on the crystal's structure and ground state.", "r²SCAN puts Cu's and Ag's filled d levels too high, so such a compound's gap is typically 0.8 to 1.5 eV too narrow, and can close."], "caution": "Some of these results are doubtful; see the notes after them.", "structure": {"cell": {"a": 2.984, "c": 18.626}, "sites": [["Ag", "3a", 0, 0, 0], ["Ga", "3b", 0, 0, 0.5], ["O", "6c", 0, 0, 0.1128]], "relaxed_in": "r²SCAN", "starting_structure": "a calculated one from the Open Quantum Materials Database"}, "values": {"host_band_gap_eV": 2.02, "stable_charges": [1, 0], "transition_levels": [{"charges": "+1/0", "above_valence_band_eV": 1.98, "below_conduction_band_eV": 0.04, "kind": "shallow donor"}]}, "ground_state": {"method": "r²SCAN", "program": "our DFT code", "energy_above_hull_meV_per_atom": 0, "magnetic_order": "none"}, "notes_on_the_results": {"notes": ["VASP then relaxed the perfect cell and three of the defect's structures in HSE06, on the same lattice. The perfect cell's atoms hardly moved. The valence-band top is the perfect cell's highest level, moved by r²SCAN's step from its k-point to the true top, and the gap of 2.0 eV is HSE06's by our DFT code.", "With r²SCAN, VASP also ran the states that are stable or nearly so in a larger supercell, of 140 atoms whose images lie 12.9 Å apart, but at a charge of 0, a carrier that was held in the first cell didn't stay localised there. So they all keep the first cell's energies, of which that state's is less sure than usual.", "As the Fermi level rises through the gap, the defect's charge goes from +1 to 0. (+1/0) is shallow: no deeper state of its electron was found, and a hydrogen-like model with a calculated band mass of 0.36 free-electron masses binds it by roughly 0.044 eV. No negative state was found to be stable in the gap (though the crossing (+1/−1) lies only 0.34 eV inside the conduction band).", "Counting from the valence-band top, the study from r²SCAN's energies, in the same gap, has (+1/0) shallow, about 0.044 eV from the conduction-band bottom by a hydrogen-like model.", "At a charge of +1, it has 1 O at 2.16 Å and 3 Ag at 2.46 to 2.55 Å, and one Ag atom has moved 1.3 Å away from it.", "At a charge of −1 it can rearrange, but the best such structure that was found misses being stable by 0.72 eV where it comes nearest: it has 3 O at 2.30 to 2.33 Å and 3 Ag at 2.51 to 2.53 Å.", "The defect's own relaxation in HSE06 gained 0.02 eV at +1, 0.05 eV at 0 and 0.10 eV at −1."]}, "run_times": {"this_property": ["Our DFT code, r²SCAN single point (4 atoms, 256 k-points): 5 s on 4 vCPUs (AMD EPYC).", "Our DFT code, HSE06 single point with band energies (4 atoms, 432 k-points, bands at 1 k-point): 19 s on 16 vCPUs (AMD EPYC).", "Our DFT code, r²SCAN single point with band energies (4 atoms, 400 k-points, bands at 4 k-points): 6 s on 4 vCPUs (AMD EPYC).", "Our DFT code, r²SCAN DFPT Γ-point phonons, permittivity and Born charges with their ground state (4 atoms, 432 k-points, further k-points of its own for the field's response): 28 s on 4 vCPUs (AMD EPYC).", "pydefect, finite-size charge corrections, 17 runs: 2 to 3 s each on 4 vCPUs (Intel Xeon), summing to 36 s.", "Its runs, timed or not, include those on the perfect crystal, and the semilocal search for the defect's structures."]}}